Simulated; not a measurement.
{"formula": "GaSbS3", "space_group": "P2_1/c", "property": "spin–orbit splittings at the band edges", "method": {"name": "r²SCAN with spin–orbit coupling", "program": "dft", "known_error": "In our tests on 11 semiconductors with no atom heavier than tellurium, r²SCAN's split-off energies were typically 5% under the measured ones (in Carrier and Wei, arXiv:cond-mat/0403409), while its gaps are usually too narrow, and its spin splittings have had only one test against measurement (Sakano et al., arXiv:1205.3005)."}, "notes": ["The bands, and so the gap, were made self-consistent with spin–orbit coupling, with no atom moved.", "The crystal has an inversion, which with time reversal keeps every level twofold, so no band's spins are split.", "Coordinates of k are in the reciprocal axes of the conventional cell.", "The remaining notes are on the crystal's structure and ground state.", "The gap in r²SCAN+rVV10 is typically 20 to 30% too narrow, by our tests."], "caution": "The crystal's structure or ground state is in some doubt; see the notes after the results.", "values": {"r²SCAN_gap_without_the_coupling_eV": 2.16, "r²SCAN_gap_with_the_coupling_eV": 2.15, "valence_top_at": "near k = (0.08, 0, −0.21)", "conduction_bottom_at": "near k = (0.5, 0.45, 0)", "valence_spin_splitting_meV": 0, "valence_spin_splitting_coefficient_α_eV_Å": 0, "conduction_spin_splitting_meV": 0, "conduction_spin_splitting_coefficient_α_eV_Å": 0}, "structure": {"cell": {"a": 8.547, "b": 6.133, "c": 10.462, "beta": 117.97}, "sites": [["Ga", "4e", 0.0899, 0.2412, 0.0622], ["Sb", "4e", 0.2882, 0.7271, 0.7732], ["S", "4e", 0.0252, 0.0754, 0.8446], ["S", "4e", 0.195, 0.5977, 0.0273], ["S", "4e", 0.367, 0.1452, 0.2378]], "relaxed_in": "r²SCAN+rVV10", "starting_structure": "a calculated one from the Alexandria database"}, "ground_state": {"method": "r²SCAN+rVV10", "program": "dft", "energy_above_hull_meV_per_atom": 79, "magnetic_order": "none"}, "notes_on_the_results": {"notes": ["Without the coupling, neither edge is a threefold level that lies clear of the other bands, so no split-off energy is given.", "The remaining notes are on the crystal's structure and ground state.", "Another structure of this formula, one built by analogy with a form of InSbS₃, in space group Pnma, lies 45 meV per atom below the crystal."]}, "run_times": {"this_property": ["r²SCAN single point (20 atoms, 24 k-points): 13 s on 4 vCPUs (Intel Xeon).", "r²SCAN single point (20 atoms, 90 k-points): 11 s on 16 vCPUs (AMD EPYC).", "r²SCAN single point with band energies, 3 runs (20 atoms, 24 k-points): from 14 s (bands at 48 k-points) to 23 s (bands at 87 k-points) on 16 vCPUs (AMD EPYC), summing to 55 s.", "r²SCAN+SOC single point with band energies (20 atoms, 24 k-points, with a search for the band edges over many further k-points): 22 s on 16 vCPUs (AMD EPYC).", "Together these used 24 vCPU-minutes."]}}